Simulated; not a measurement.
{"material": "Zn(0001) on CaCO₃(10−14) (calcite structure)", "family": "metal films on ceramics with which they would react", "design": {"metal": "Zn(0001)", "substrate": "CaCO3(10-14)"}, "interface": "Zn(0001) on CaCO₃(10−14) (calcite structure)", "metal_structure": "hcp", "model": "A clean film on a clean face, at 0 K. It is strained to a common cell with at least six of its atoms to a layer, and never to a smaller one or a multiple of that, even where the two lattices match, so it usually meets the face at many different sites. The work of adhesion is the work to part them, or twice the metal's surface energy if that is less. The contact angle follows from it by the Young–Dupré equation.", "method": "r²SCAN+rVV10 with PAW at 450 eV, in the DFT code. The learned potential PET-MAD searched for the face's reconstruction and the film's placing, and DFT relaxed the lowest that it found, with the ceramic's lower half held and the film's outer layers rigid. There is no dipole correction. Each material's crystal and surface energy, and an insulator's band edges, were calculated once beforehand, and aren't among this design's timed runs.", "check_against_measurements": {"summary": "This method failed its check. On 45 pairs that would react, changes in the work of adhesion were 1.3 J/m² from those of liquid drops, mostly read at second hand, where 0.45 was allowed and predicting none gives 0.94. Under half of the large changes had the right sign. The drops' works were divided by 0.78, for temperature. A real drop lies on the products of its reaction, while this film lies on the unreacted crystal. The angle was not scored, and the height and any barrier are unchecked.", "properties": {}}, "work_of_adhesion_J_per_m2": 0.44, "work_to_part_J_per_m2": 0.44, "work_to_part_before_sides_relax_J_per_m2": 0.54, "work_to_part_by_PET_MAD_J_per_m2": 0.26, "given_back_as_sides_relax_J_per_m2": {"film": 0.06, "ceramic": 0.03}, "contact_angle_degrees": 103, "metal_surface_energy_J_per_m2": 0.58, "ceramic_surface_energy_mean_of_both_faces_J_per_m2": 0.64, "first_layer_above_highest_ceramic_atom_angstrom": 2.5, "first_layer_to_nearest_ceramic_atom": {"Zn–O": {"least_angstrom": 2.26, "mean_angstrom": 3.13, "film_atoms": 13, "film_atoms_near_the_least": 3, "near_means_within_angstrom": 0.35}, "Zn–Ca": {"least_angstrom": 3.4, "mean_angstrom": 3.75, "film_atoms": 13, "film_atoms_near_the_least": 8, "near_means_within_angstrom": 0.35}, "Zn–C": {"least_angstrom": 3.1, "mean_angstrom": 3.74, "film_atoms": 13, "film_atoms_near_the_least": 4, "near_means_within_angstrom": 0.35}}, "in_the_top_angstrom_of_a_cell_of_the_bare_face": "4 O, 2 C and 2 Ca", "area_angstrom2": 80.3, "film_principal_strains": [0.0583, -0.0166], "angle_as_laid_between_film_shortest_in_plane_bond_and_face_shortest_repeat_degrees": 12.9, "k_mesh": [3, 3, 1], "electron_barrier_with_HSE06_edges_eV": 3.44, "ceramic_HSE06_gap_on_its_mesh_eV": 7.19, "barrier_range_over_the_middle_atoms_eV": 0.25, "barrier_definition": "The bulk's HSE06 conduction edge, lined up on the electrostatic potential at the slab's middle atoms, less the slab's r²SCAN+rVV10 Fermi level. The range is the span of those atoms' line-ups. That span is between single sites of a thin, relaxed slab, and isn't the mean's error. In 173 test designs the innermost atoms alone moved the mean by at most about 0.25 eV.", "bulk_HSE06_and_r2SCAN_edges_seconds_on_16_CPUs": 52, "crystals": ["CaCO₃ is indexed in R-3c, with a = 4.994 Å, c = 16.799 Å, as DFT relaxed it. It started from the Crystallography Open Database's entry 9000965, which PET-MAD relaxed first."], "structure_relaxed_by_PET_MAD": {"cell_angstrom": [[-9.463, 0.0, 0.0], [-4.192, -8.483, 0.0], [0.0, 0.0, 28.182]], "elements": ["O", "O", "O", "O", "Ca", "Ca", "C", "C", "C", "C", "O", "O", "Ca", "Ca", "O", "O", "O", "O", "O", "O", "O", "O", "O", "O", "Ca", "Ca", "C", "C", "C", "C", "O", "O", "Ca", "Ca", "O", "O", "O", "O", "O", "O", "O", "O", "O", "O", "Ca", "Ca", "C", "C", "C", "C", "O", "O", "Ca", "Ca", "O", "O", "O", "O", "O", "O", "Zn", "Zn", "Zn", "Zn", "Zn", "Zn", "Zn", "Zn", "Zn", "Zn", "Zn", "Zn", "Zn", "Zn", "Zn", "Zn", "Zn", "Zn", "Zn", "Zn", "Zn", "Zn", "Zn", "Zn", "Zn", "Zn", "Zn", "Zn", "Zn", "Zn", "Zn", "Zn", "Zn", "Zn", "Zn", "Zn", "Zn", "Zn", "Zn", "Zn", "Zn", "Zn", "Zn", "Zn", "Zn", "Zn", "Zn", "Zn", "Zn", "Zn", "Zn", "Zn"], "positions_angstrom": [[-9.842, -8.112, 5.501], [-3.015, -3.87, 5.501], [-5.586, -7.35, 5.5], [-8.222, -3.108, 5.5], [-5.049, -3.153, 6.257], [-11.877, -7.395, 6.257], [-7.999, -2.065, 6.18], [-5.363, -6.307, 6.18], [-8.808, -8.376, 6.18], [-11.444, -4.134, 6.18], [-8.759, -1.017, 6.097], [-6.123, -5.259, 6.097], [-1.65, -1.008, 6.256], [-8.478, -5.25, 6.256], [-4.014, -1.039, 6.095], [-10.842, -5.281, 6.095], [-6.969, -2.014, 6.98], [-4.334, -6.256, 6.98], [-8.304, -7.477, 6.979], [-10.939, -3.235, 6.979], [-1.645, -0.264, 8.45], [-8.472, -4.506, 8.45], [-11.208, -7.721, 8.451], [-4.381, -3.479, 8.451], [-7.845, -7.813, 9.227], [-10.48, -3.572, 9.227], [-4.042, -2.511, 9.227], [-10.869, -6.753, 9.227], [-0.628, -0.39, 9.227], [-7.456, -4.632, 9.227], [-4.721, -1.419, 9.227], [-11.548, -5.661, 9.227], [-7.066, -1.451, 9.227], [-4.431, -5.692, 9.227], [-6.777, -5.724, 9.227], [-9.412, -1.483, 9.227], [-9.875, -6.898, 10.038], [-3.037, -2.636, 10.025], [-7.129, -3.676, 10.028], [-4.5, -7.92, 10.038], [-7.209, -1.049, 11.509], [-4.528, -5.005, 11.542], [-7.45, -8.122, 11.55], [-9.983, -3.977, 11.46], [-6.524, -3.973, 12.264], [-13.258, -8.305, 12.257], [-6.931, -7.224, 12.309], [-9.58, -3.043, 12.25], [-6.212, -0.94, 12.311], [-3.467, -5.091, 12.26], [-7.508, -6.084, 12.424], [-10.177, -1.901, 12.25], [-3.043, -1.873, 12.231], [-9.877, -6.167, 12.26], [-5.373, -1.904, 12.415], [-12.247, -6.179, 12.281], [-5.851, -7.49, 12.954], [-8.597, -3.269, 13.035], [-10.296, -8.354, 13.019], [-3.084, -4.075, 12.955], [-19.546, -5.93, 15.735], [-12.587, -6.638, 15.645], [-15.102, -7.269, 15.108], [-13.088, -9.209, 15.68], [-17.534, -7.962, 15.763], [-15.593, -9.947, 15.674], [-23.107, -11.859, 15.371], [-20.021, -8.548, 15.195], [-18.109, -10.552, 15.678], [-16.201, -12.53, 15.062], [-20.608, -11.159, 15.744], [-14.498, -4.699, 15.708], [-16.993, -5.345, 15.68], [-11.512, -5.548, 17.979], [-14.011, -6.225, 17.998], [-16.49, -6.883, 17.999], [-14.573, -8.814, 17.957], [-19.031, -7.51, 17.983], [-17.064, -9.507, 18.013], [-15.128, -11.45, 18.0], [-21.527, -8.163, 17.99], [-19.585, -10.1, 18.021], [-17.611, -12.108, 17.948], [-22.098, -10.771, 17.95], [-20.142, -12.752, 18.03], [-18.478, -4.879, 17.984], [-19.497, -5.958, 20.312], [-12.54, -6.61, 20.312], [-15.046, -7.263, 20.312], [-13.102, -9.221, 20.312], [-17.553, -7.916, 20.312], [-15.608, -9.873, 20.312], [-23.127, -11.831, 20.312], [-20.059, -8.568, 20.312], [-18.115, -10.526, 20.312], [-16.17, -12.484, 20.312], [-20.621, -11.178, 20.312], [-14.484, -4.653, 20.312], [-16.991, -5.305, 20.312], [-11.518, -5.523, 22.682], [-14.024, -6.175, 22.682], [-16.53, -6.828, 22.682], [-14.586, -8.786, 22.682], [-19.036, -7.48, 22.682], [-17.092, -9.438, 22.682], [-15.148, -11.396, 22.682], [-21.542, -8.133, 22.682], [-19.598, -10.091, 22.682], [-17.654, -12.048, 22.682], [-22.104, -10.743, 22.682], [-20.16, -12.701, 22.682], [-18.474, -4.87, 22.682]]}, "structure_relaxed_by_DFT": {"cell_angstrom": [[-9.463, 0.0, 0.0], [-4.192, -8.483, 0.0], [0.0, 0.0, 28.182]], "elements": ["O", "O", "O", "O", "Ca", "Ca", "C", "C", "C", "C", "O", "O", "Ca", "Ca", "O", "O", "O", "O", "O", "O", "O", "O", "O", "O", "Ca", "Ca", "C", "C", "C", "C", "O", "O", "Ca", "Ca", "O", "O", "O", "O", "O", "O", "O", "O", "O", "O", "Ca", "Ca", "C", "C", "C", "C", "O", "O", "Ca", "Ca", "O", "O", "O", "O", "O", "O", "Zn", "Zn", "Zn", "Zn", "Zn", "Zn", "Zn", "Zn", "Zn", "Zn", "Zn", "Zn", "Zn", "Zn", "Zn", "Zn", "Zn", "Zn", "Zn", "Zn", "Zn", "Zn", "Zn", "Zn", "Zn", "Zn", "Zn", "Zn", "Zn", "Zn", "Zn", "Zn", "Zn", "Zn", "Zn", "Zn", "Zn", "Zn", "Zn", "Zn", "Zn", "Zn", "Zn", "Zn", "Zn", "Zn", "Zn", "Zn", "Zn", "Zn", "Zn", "Zn"], "positions_angstrom": [[-9.842, -8.112, 5.501], [-3.015, -3.87, 5.501], [-5.586, -7.35, 5.5], [-8.222, -3.108, 5.5], [-5.049, -3.153, 6.257], [-11.877, -7.395, 6.257], [-7.999, -2.065, 6.18], [-5.363, -6.307, 6.18], [-8.808, -8.376, 6.18], [-11.444, -4.134, 6.18], [-8.759, -1.017, 6.097], [-6.123, -5.259, 6.097], [-1.65, -1.008, 6.256], [-8.478, -5.25, 6.256], [-4.014, -1.039, 6.095], [-10.842, -5.281, 6.095], [-6.969, -2.014, 6.98], [-4.334, -6.256, 6.98], [-8.304, -7.477, 6.979], [-10.939, -3.235, 6.979], [-1.645, -0.264, 8.45], [-8.472, -4.506, 8.45], [-11.208, -7.721, 8.451], [-4.381, -3.479, 8.451], [-7.845, -7.813, 9.227], [-10.48, -3.572, 9.227], [-4.042, -2.511, 9.227], [-10.869, -6.753, 9.227], [-0.628, -0.39, 9.227], [-7.456, -4.632, 9.227], [-4.721, -1.419, 9.227], [-11.548, -5.661, 9.227], [-7.066, -1.451, 9.227], [-4.431, -5.692, 9.227], [-6.777, -5.724, 9.227], [-9.412, -1.483, 9.227], [-9.864, -6.888, 10.023], [-3.028, -2.634, 10.01], [-7.119, -3.669, 10.012], [-4.491, -7.912, 10.02], [-7.179, -0.916, 11.442], [-4.509, -5.004, 11.484], [-7.407, -8.134, 11.507], [-9.983, -3.972, 11.442], [-6.467, -3.976, 12.25], [-13.25, -8.291, 12.244], [-6.898, -7.204, 12.247], [-9.533, -2.993, 12.164], [-6.175, -0.878, 12.248], [-3.453, -5.077, 12.222], [-7.5, -6.071, 12.333], [-10.174, -1.868, 12.156], [-3.034, -1.866, 12.222], [-9.869, -6.14, 12.26], [-5.373, -1.878, 12.314], [-12.228, -6.163, 12.251], [-5.819, -7.436, 12.9], [-8.495, -3.152, 12.874], [-10.217, -8.328, 12.994], [-3.107, -4.062, 12.929], [-19.533, -5.952, 15.65], [-12.569, -6.625, 15.568], [-15.084, -7.256, 15.164], [-13.101, -9.211, 15.598], [-17.545, -7.942, 15.657], [-15.609, -9.914, 15.572], [-23.152, -11.85, 15.515], [-20.04, -8.562, 15.237], [-18.115, -10.552, 15.59], [-16.195, -12.522, 15.118], [-20.622, -11.16, 15.625], [-14.508, -4.687, 15.617], [-17.01, -5.329, 15.578], [-11.529, -5.528, 17.879], [-14.024, -6.208, 17.879], [-16.511, -6.846, 17.88], [-14.59, -8.793, 17.852], [-19.041, -7.51, 17.873], [-17.077, -9.474, 17.901], [-15.151, -11.422, 17.886], [-21.54, -8.142, 17.877], [-19.593, -10.096, 17.898], [-17.631, -12.08, 17.84], [-22.108, -10.754, 17.859], [-20.152, -12.723, 17.908], [-18.482, -4.881, 17.885], [-19.501, -5.968, 20.152], [-12.545, -6.621, 20.152], [-15.051, -7.273, 20.152], [-13.107, -9.231, 20.152], [-17.557, -7.926, 20.152], [-15.613, -9.884, 20.152], [-23.131, -11.841, 20.152], [-20.063, -8.578, 20.152], [-18.119, -10.536, 20.152], [-16.175, -12.494, 20.152], [-20.625, -11.189, 20.152], [-14.489, -4.663, 20.152], [-16.995, -5.316, 20.152], [-11.522, -5.533, 22.522], [-14.028, -6.186, 22.522], [-16.534, -6.838, 22.522], [-14.59, -8.796, 22.522], [-19.04, -7.491, 22.522], [-17.096, -9.448, 22.522], [-15.152, -11.406, 22.522], [-21.547, -8.143, 22.522], [-19.602, -10.101, 22.522], [-17.658, -12.059, 22.522], [-22.109, -10.754, 22.522], [-20.164, -12.711, 22.522], [-18.478, -4.88, 22.522]]}, "notes_on_the_results": {"warnings": ["By PET-MAD's energies of known phases, these two would react, by 0.12 eV an atom. This is their contact before any new phase has grown."]}, "run_times": ["search of a film's placings with PET-MAD (112 atoms): 77 s on 16 vCPUs (Intel Xeon).", "r²SCAN+rVV10 relaxation of a slab, 5 runs (52 to 112 atoms): 79 to 568 s each on 16 vCPUs (AMD EPYC, Intel Xeon).", "r²SCAN+rVV10 levels of a slab (112 atoms): 80 s on 16 vCPUs (Intel Xeon)."]}